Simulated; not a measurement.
{"formula": "Ca3TeSe2", "space_group": "P-3m1", "property": "band gap", "method": {"name": "HSE06, without phonons or spin–orbit coupling, but for the values that name the coupling", "program": "dft", "known_error": "In our tests on 150 semiconductors to which it gave 1 to 4 eV, HSE06 missed the measured gap by 0.3 eV on average, and was up to about 1 eV too narrow in ionic ones."}, "notes": ["The change that spin–orbit coupling makes to the gap is from HSE06 made self-consistent with it.", "In our tests on 16 gaps under 4 eV, HSE06 with the coupling was 0.2 eV narrower than measured on average, and it can be 1 eV narrower in an ionic crystal."], "values": {"band_gap_eV": 2.29, "gap_type": "indirect", "valence_top_at": "Γ", "conduction_bottom_at": "M", "least_direct_gap_eV": 3.2, "least_direct_gap_at": "M", "band_gap_with_spin_orbit_eV": 2.02, "least_direct_gap_with_spin_orbit_eV": 3.13}, "structure": {"cell": {"a": 4.276, "c": 10.509}, "sites": [["Ca", "1a", 0, 0, 0], ["Ca", "2d", "1/3", "2/3", 0.3185], ["Te", "1b", 0, 0, 0.5], ["Se", "2d", "1/3", "2/3", 0.8405]], "relaxed_in": "r²SCAN+rVV10", "starting_structure": "a calculated one from the Open Quantum Materials Database"}, "ground_state": {"method": "r²SCAN+rVV10", "program": "dft", "energy_above_hull_meV_per_atom": 18, "band_gap_eV": 1.86, "band_gap_with_spin_orbit_eV": 1.61, "magnetic_order": "none"}, "run_times": {"this_property": ["HSE06 single point with band energies (6 atoms, 81 k-points, bands at 2 k-points): 19 s on 16 vCPUs (AMD EPYC).", "HSE06 single point (6 atoms, 36 k-points): 9 s on 16 vCPUs (AMD EPYC).", "HSE06+SOC single point (6 atoms, 36 k-points): 41 s on 16 vCPUs (AMD EPYC).", "Together these used 18 vCPU-minutes."]}}